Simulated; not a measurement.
{"formula": "TiPtAl", "space_group": "P-62m", "property": "optical response and colour of a metal", "method": {"name": "r²SCAN", "program": "dft", "known_error": "In our tests on 21 metals, its reflectance near 633 nm missed the measured one by 4 percentage points in the median, but by 19 to 28 in copper, TiN and AuAl₂, and in an earlier test by 38 in VN."}, "notes": ["The spectrum is that of independent particles, without local fields or spin–orbit coupling. The free electrons' damping isn't calculated, but taken as 0.1 eV. The transitions between bands are smeared by 0.1 eV, and their lifetimes, which would smooth peaks and dips, are left out.", "A reflectance is a flat surface's at normal incidence, and the colour is that of its mirror reflection in daylight. They and ε are means over polarisations. The film is free-standing and has that mean ε, and the sunlight is AM1.5G. The sphere is far smaller than the wavelength, and a value for a range is a mean over photon energy.", "The lowest plasmon is taken as the first energy at which ε₁ rises through zero with an ε₂ under 2, or under 5 if that zero is sharp. The strongest peak of energy loss can lie far higher. Over 8 eV ε₁ often grazes zero, so the plasmon can be many eV wide, and another zero could have counted. Its energy hasn't been tested against measurement."], "caution": "Some of these results are doubtful; see the notes after them.", "structure": {"cell": {"a": 6.998, "c": 3.37}, "sites": [["Ti", "3f", 0.3942, 0, 0], ["Pt", "1a", 0, 0, 0], ["Pt", "2d", "1/3", "2/3", 0.5], ["Al", "3g", 0.731, 0, 0.5]], "relaxed_in": "r²SCAN", "starting_structure": "a calculated one from the Alexandria database"}, "values": {"unscreened_plasma_energy_of_free_electrons_eV": 2.64, "least_unscreened_plasma_energy_over_polarisations_eV": 0.76, "polarisation_of_plasmon_and_onset": "along c", "lowest_plasmon_eV": 14.54, "interband_onset_eV": null, "reflectance_percent": {"450 nm": 56, "550 nm": 56, "633 nm": 57, "650 nm": 58}, "permittivity_at_633_nm": {"ε1": -0.35, "ε2": 27}, "interband_ε2": {"0.5 eV": 19, "0.75 eV": 33, "1 eV": 36, "1.25 eV": 31, "1.5 eV": 38, "2 eV": 26, "3 eV": 13, "5 eV": 12}, "plasmonic_quality_−ε1/ε2_at_633_nm": 0.01, "colour_CIELAB": {"L*": 80, "a*": -1, "b*": 1, "C*": 1}, "sunlight_absorbed_by_an_opaque_piece_percent": 42, "daylight_through_a_10_nm_film_percent": 19, "width_of_hyperbolic_range_eV": 0.23, "absorption_of_a_small_sphere_in_water_um2_per_um3": {"400 to 700 nm": 14, "700 to 1350 nm": 3.3}, "mean_interband_ε2_from_800_to_2500_nm": 32}, "ground_state": {"method": "r²SCAN", "program": "dft", "energy_above_hull_meV_per_atom": 21, "magnetic_order": "none"}, "notes_on_the_results": {"notes": ["The free electrons' plasma energy is 2.64 eV (0.8 across c and 4.4 along c). The plasmon is given for light polarised along c, where the crystal conducts best. That polarisation's ε₁ first rises through zero at 0.78 eV, but with an ε₂ of 22 that is too damped to count as a plasmon. The lowest zero that is sharp, or has little loss, is the plasmon at 14.54 eV.", "Up to 8 eV, the mean ε₂ of the transitions between bands has local peaks of 38 at 0.9 eV, 38 at 1.5 eV and 12 at 5.0 eV. For light polarised along c, the ε₂ of the transitions between bands is already over 1 at 0.3 eV, the lowest energy that is looked at, so no onset is given. A clear window, in which it stays under 1 just above the plasmon, is looked for only where the plasmon lies under 5 eV.", "At 633 nm, by axis, ε is −3.1 + 31i across c and 5.2 + 18i along c. Depending on the polarisation, it reflects 62% across c and 48% along c, a contrast of 15 points by the unrounded values.", "The absorption of a small sphere of it in water has no strong, clear peak between 0.5 and 5 eV, but rises to 40 μm² per μm³ by 5 eV. The sphere's plasmon needs ε₁ near −3.5 and a small ε₂.", "From 0.3 eV, the lowest energy that is looked at, to 0.53 eV the crystal is hyperbolic: ε₁ is negative for one polarisation and positive for another, and in both larger in size than ε₂. The loss matters least at 0.31 eV, where ε is 50 + 15i across c and −146 + 66i along c. Its upper end is set by the negative ε₁, and just beyond it ε is −29 + 29i along c.", "Its free electrons move almost only along one direction. Such a metal often opens a gap by a Peierls distortion, which needs a larger cell or less symmetry than the relaxation allows.", "The remaining notes are on the crystal's structure and ground state.", "The crystal lies 21 meV per atom above another structure of this formula, one built by analogy with a form of HfPtAl, in space group P-62c.", "Another structure of this formula, one from the Materials Project in space group P6_3/mmc, lies 12 meV per atom below the crystal."]}, "run_times": {"this_property": ["r²SCAN single point with independent-particle optics (9 atoms, 637 k-points, 125 bands, k·p interpolation between the k-points): 3.0 min on 4 vCPUs (Intel Xeon)."]}}